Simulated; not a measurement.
{"formula": "TiTa2Rh3", "space_group": "Cmmm", "property": "Bader charges", "method": {"name": "r²SCAN, with Bader's analysis of the density", "program": "our DFT code", "known_error": "In our tests on over 100 crystals, our DFT code's and VASP's mean charges of an element differed by 0.01 e in the median, and by about 0.3 e at most, in perchlorates, where our DFT code's match a calculation with all the electrons."}, "notes": ["Sites are numbered by element in the order of the structure's list, and are given only where an element's atoms differ by 0.05 e or more.", "A Bader charge is not an oxidation state: in a salt it's usually smaller, and in an alloy it also counts how the atoms share the space.", "Our own script averages the atoms' charges, and gives any maximum of the density on a bond between two like atoms of a non-metal or metalloid to those atoms.", "Electrons between the atoms, as in an electride, count as an atom's unless the density has a maximum there.", "The values leave out spin–orbit coupling."], "caution": "The crystal's structure or ground state is in some doubt; see the notes after the results.", "structure": {"cell": {"a": 4.092, "b": 12.259, "c": 7.339}, "sites": [["Ti", "4i", 0, 0.3306, 0], ["Ta", "2a", 0, 0, 0], ["Ta", "2d", 0, 0, 0.5], ["Ta", "4j", 0, 0.3338, 0.5], ["Rh", "4l", 0, 0.5, 0.2354], ["Rh", "8n", 0, 0.1668, 0.2361]], "relaxed_in": "r²SCAN", "starting_structure": "a calculated one from the Alexandria database"}, "values": {"mean_charges_e": {"Ti": 1.42, "Ta": 1.11, "Rh": -1.21}, "charges_of_unlike_sites_e": {"Ta1": 1.22, "Ta2": 1.07, "Ta3": 1.07}, "mean_basin_volumes_Å3": {"Ti": 9.3, "Ta": 14.1, "Rh": 18.2}}, "ground_state": {"method": "r²SCAN", "program": "our DFT code", "energy_above_hull_meV_per_atom": 44, "magnetic_order": "ferromagnetic", "kind_of_order_is_decided_in_this_method": false}, "notes_on_the_results": {"notes": ["The remaining notes are on the crystal's structure and ground state.", "The magnetic order is undecided, since the lowest states are too close to rank with confidence. DFT often gives a metal weak moments that the real one lacks, so this one's may not be real."]}, "run_times": {"this_property": ["Our DFT code, r²SCAN single point with Bader charges (12 atoms, 480 k-points, spin-polarised): 2.0 min on 16 vCPUs (Intel Xeon)."]}}